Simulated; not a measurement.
{"formula": "HfCo3Al2", "space_group": "P-3m1", "property": "plasma frequency and Fermi velocity", "method": {"name": "r²SCAN", "program": "The DFT code and BoltzTraP2 26.3.1", "known_error": "In our tests on 28 metals, its plasma frequencies missed the measured ones by 13% in the median and were mostly too high, most of all in the magnets Fe and FeSn, at 1.7 and 2.6 times the measured."}, "notes": ["BoltzTraP2 interpolated the bands from 1298 irreducible k-points. The sums over the Fermi surface are at 300 K, without spin–orbit coupling, averaged over magnetic domains. The plasma frequency is Drude's, unscreened. All electrons are taken to have one mean free path λ, which isn't calculated. Correlations that make electrons heavier are left out.", "These are the figures of the magnetic order that is given, and can change much with that order.", "The remaining notes are on the crystal's structure and ground state.", "r²SCAN puts the magnetic metals Cr, Fe and Co too low in energy beside many of their compounds, so one that has been made can seem unstable, most of all where that element is among its competing phases.", "r²SCAN can give a metal moments that are too large, or that the real one lacks, and can choose the wrong order."], "caution": "The crystal's structure or ground state is in some doubt; see the notes after the results.", "structure": {"cell": {"a": 4.181, "c": 10.267}, "sites": [["Hf", "2d", "1/3", "2/3", 0.1707], ["Co", "2c", 0, 0, 0.2593], ["Co", "2d", "1/3", "2/3", 0.4214], ["Co", "2d", "1/3", "2/3", 0.9154], ["Al", "1a", 0, 0, 0], ["Al", "1b", 0, 0, 0.5], ["Al", "2d", "1/3", "2/3", 0.659]], "relaxed_in": "r²SCAN", "starting_structure": "a calculated one from the Alexandria database"}, "values": {"plasma_frequency_eV": 3.06, "rms_fermi_velocity_1e5_m_per_s": 4.2, "resistivity_times_mean_free_path_1e-16_ohm_m2": 23.7, "lowest_plasma_frequency_eV": 2.85, "highest_plasma_frequency_eV": 3.16, "resistivity_times_mean_free_path_along_best_axis_1e-16_ohm_m2": 22.7, "resistivity_times_mean_free_path_along_worst_axis_1e-16_ohm_m2": 26.2}, "ground_state": {"method": "r²SCAN", "program": "dft", "energy_above_hull_meV_per_atom": 40, "magnetic_order": "antiferromagnetic"}, "notes_on_the_results": {"notes": ["The plasma frequency is 3.16 eV in the ab plane and 2.85 along c, with a root mean square of 3.06. On their own k-mesh, these sums have 0.26 states per eV and atom at the Fermi level.", "The resistivity times λ is 22.7 × 10⁻¹⁶ Ω m² in the ab plane and 26.2 along c, with a harmonic mean of 23.7.", "The remaining notes are on the crystal's structure and ground state.", "In its magnetic order, a distortion strains the crystal by up to 2.0% and shifts atoms by up to 0.02 Å, which is averaged out in the structure that is given."]}, "run_times": {"this_property": ["r²SCAN single point with band energies, 15 runs (24 atoms, 294 k-points, spin-polarised): from 43 s (bands at 72 k-points) to 2.1 min (bands at 248 k-points) on 16 vCPUs (AMD EPYC), summing to 23 min.", "BoltzTraP2, band interpolation and Boltzmann transport, 4 runs (24 atoms, 14 bands): from 2 s (72 irreducible k-points) to 7 s (1,298 irreducible k-points) on 4 vCPUs (AMD EPYC), summing to 16 s.", "Together these used 6.2 vCPU-hours."]}}